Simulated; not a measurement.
{"formula": "WO3", "space_group": "P-1", "property": "point defect", "of": {"defect": "F on O's site", "site": ["O", "2i", 0.2835, 0.2585, 0.731]}, "method": {"name": "r²SCAN supercell at one k-point, searched from several starting structures in PBEsol, relaxed in VASP, given its energies by single points in our DFT code, corrected for its size, and set against HSE06's band edges", "program": "VASP 6.6.1 for the supercells' structures, with our DFT code for their energies, our DFT code for the band edges and the permittivity, and pydefect 0.10.1 for the correction", "known_error": "Twenty donors' levels were 0.15 eV from measured ones on average, but the seven deeper than 0.1 eV were 0.4 off and the worst 1.4; formation energies were 0.5 eV off for Schottky and Frenkel pairs, nearly all in halides, and a like calculation of neutral oxygen vacancies was 0.8 eV off. All those tests but the oxygen vacancies' had VASP's energies for the supercells, and not our DFT code's. The cells weren't relaxed again in our DFT code, which would usually change the energies only slightly."}, "notes": ["Only the nearest neighbours are listed, so longer bonds may be left out. In such a compound of W, HSE06's gap may be too wide as well as too narrow, and the levels' depths err with it. The edges' error also passes into the formation energies of charged states, and of those with a shallow or localised carrier.", "The remaining notes are on the crystal's structure and ground state.", "The gap in r²SCAN is typically 20 to 30% too narrow, by our tests."], "caution": "Some of these results are doubtful; see the notes after them.", "structure": {"cell": {"a": 7.361, "b": 7.525, "c": 7.734, "alpha": 89.02, "beta": 89.31, "gamma": 89.33}, "sites": [["W", "2i", 0.2429, 0.022, 0.284], ["W", "2i", 0.2488, 0.5244, 0.2167], ["W", "2i", 0.2514, 0.5292, 0.7192], ["W", "2i", 0.257, 0.0267, 0.7815], ["O", "2i", -0.0001, 0.9667, 0.2828], ["O", "2i", 0.0019, 0.4663, 0.7805], ["O", "2i", 0.2178, 0.5351, 0.4947], ["O", "2i", 0.2154, 0.0342, 1.0052], ["O", "2i", 0.2169, 0.2586, 0.276], ["O", "2i", 0.214, 0.7588, 0.7693], ["O", "2i", 0.2855, 0.7589, 0.2246], ["O", "2i", 0.2835, 0.2585, 0.731], ["O", "2i", 0.2823, 0.488, 0.9947], ["O", "2i", 0.2843, 0.9871, 0.5054], ["O", "2i", 0.4979, 0.4655, 0.282], ["O", "2i", 0.4996, 0.0331, 0.2153]], "relaxed_in": "r²SCAN", "starting_structure": "a measured one from the Crystallography Open Database"}, "values": {"host_band_gap_eV": 2.97, "stable_charges": [1, 0], "further_charges_may_be_stable": true, "transition_levels": [{"charges": "+1/0", "above_valence_band_eV": 2.96, "below_conduction_band_eV": 0.01, "kind": "shallow donor"}], "formation_energy_with_fermi_level_at_valence_band_top_eV": {"+1": -2.99, "0": -0.03}, "formation_energy_with_fermi_level_in_mid_gap_eV": -1.51, "growth_for_these_energies": {"favours_the_defect": "most", "chemical_potentials_from_elements_at_0_K_eV": {"F": -3.07, "O": -2.3}, "in_equilibrium_with": ["solid W₉O₂₆ (structure by analogy)", "solid WO₂F₂ from the Materials Project"]}}, "ground_state": {"method": "r²SCAN", "program": "our DFT code", "energy_above_hull_meV_per_atom": 0, "magnetic_order": "none"}, "notes_on_the_results": {"notes": ["Charges from +1 to −1 were calculated, in a supercell of 64 atoms whose images lie 10.5 Å apart. There, at one mean-value k-point, away from Γ, VASP relaxed ten defect structures with PBEsol, and then, with r²SCAN, the best at each charge that the defect held. A relaxation stops, often at its first step in the second functional, once it is predicted to gain under 4 meV more in the first or 8 meV in the second, and that gain is counted. One that runs out of steps may have up to 50 meV left. The size correction (after Kumagai and Oba) uses a static permittivity of 11 to 79 by axis. Of three sites it is on the one that is lowest at a charge of +1, by 0.04 and 0.18 eV in PBEsol. Its other charges were started only there, and on another site its levels may differ. Of the twelve sites that O has, only three were calculated.", "Aligned by the mean electrostatic potential, HSE06's valence-band top lies 0.68 eV below r²SCAN's, and its conduction-band bottom 0.29 eV above r²SCAN's, whose gap is 2.00 eV with the supercell's settings. These values leave out spin–orbit coupling, which narrows the ground state's gap by 0.05 eV. Unless it is said below, a deep level stays put while those edges move, so its depth changes by that edge's shift.", "The formation energies and levels are from single points in our DFT code with r²SCAN, at the same k-point, on the structures that VASP relaxed: the perfect cell's and the defect's at a charge of +1. The elements' energies are our DFT code's too, as the chemical potentials are. The structures, the spins, the orbitals that decide which states count and the band masses are VASP's. So are r²SCAN's own gap and band edges above. Any other structure's energy is VASP's, plus the two codes' difference at the nearest of those charges.", "The level (+1/0) is shallow: no deeper state of its electron was found by a search that began in PBEsol, and a hydrogen-like model with a calculated band mass of 0.52 free-electron masses binds it by under 0.01 eV.", "At a charge of +1, it has 2 W at 2.06 to 2.10 Å, where O had 2 W at 1.79 to 2.05 Å.", "At a charge of −1 the extra electrons spread widely from each of the search's usual starting structures that settled in PBEsol, whose conduction band lies too low. So four distorted starting structures were relaxed again at a k-point where that band lies 0.35 eV higher. None gave a settled structure with those electrons localised in the gap. A DX centre isn't ruled out.", "These further numbers aren't settled. A state at a charge of 0 isn't counted, since some of the charge is in a band. If it is counted, then by r²SCAN's own states, at +1 and 0, (+1/0) lies 0.12 eV inside the conduction band. A carrier in a wide orbital is counted from its band edge there, and moves with it from r²SCAN to HSE06. The energy of so spread an electron depends on the cell. At its one k-point, the perfect crystal's lowest empty level lies 0.38 eV above the conduction-band bottom.", "F₂ and O₂ are taken as no richer than at 1000 K and 1 bar, and all else is at 0 K. When neutral it costs about nothing, so it mixes freely with the host."]}, "run_times": {"this_property": ["Our DFT code, r²SCAN single point, 3 runs: from 12 s (64 atoms, 1 k-point, charged cell) to 17 s (32 atoms, 3×3×3 k-mesh) on 4 vCPUs (Intel Xeon), summing to 41 s.", "Our DFT code, HSE06 single point (32 atoms, 3×3×3 k-mesh): 2.1 min on 32 vCPUs (AMD EPYC).", "Our DFT code, r²SCAN single point with band energies (32 atoms, 48 k-points, bands at 4 k-points): 31 s on 16 vCPUs (Intel Xeon).", "Our DFT code, r²SCAN DFPT Γ-point phonons, permittivity and Born charges with their ground state (32 atoms, 36 k-points, further k-points of its own for the field's response): 4.0 min on 16 vCPUs (AMD EPYC).", "pydefect, finite-size charge corrections, 11 runs: 2 to 3 s each on 4 vCPUs, summing to 23 s.", "Its runs, timed or not, include those on the perfect crystal, and any on an element, but not those behind its hull of competing phases."]}}